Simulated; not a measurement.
{"formula": "Cs2CoMnSe4", "space_group": "C2/c", "property": "magnetic ground state among collinear orders", "method": {"name": "r²SCAN+rVV10", "program": "dft", "known_error": "On insulators without a U in our tests, it told rightly whether a magnet has a net moment or is an antiferromagnet in 124 of 135, missed measured ordered moments by 0.4 μB on average, and gave an order to 9 of 22 that really have none. Its competing phases and elements may have used any of our builds. Put on one zero, their energies agreed within 0.13 meV per atom in nine of ten, but about one magnetic run in fifty ended in another state."}, "notes": ["The moments are spins alone, and a site's is that within a sphere whose radius is about 0.4 of its atom's shortest bond.", "A label such as Se2 counts that element's sites, in the structure's order.", "r²SCAN's large moments can open a gap in a chalcogenide or pnictide of Fe, Co or Ni that is really a metal, as FeSe is, though a real gap may also be over twice as wide."], "caution": "Some of these results are doubtful; see the notes after them.", "values": {"magnetic_order": "antiferromagnetic", "kind_of_order_is_decided_in_this_method": true, "net_moment_μB_per_formula_unit": 0.0, "site_moments_μB": {"Co": [2.44, -2.44], "Mn": [3.48, -3.48], "Se2": [0.16, -0.16], "Se1": [0.16, -0.16]}, "list_of_orders": [{"order": "the ground state's order (spins opposed in all of the Co–Mn pairs at 2.81 Å, all of the Co–Co pairs at 6.73 Å and all of the Co–Mn pairs at 7.28 Å)", "energy_meV_per_magnetic_atom": -324}, {"order": "spins opposed in all of the Co–Mn pairs at 2.81 Å, none of the Co–Co pairs at 6.73 Å and none of the Co–Mn pairs at 7.28 Å", "energy_meV_per_magnetic_atom": -316}, {"order": "spins opposed in all of the Co–Mn pairs at 2.81 Å, half of the Co–Co pairs at 6.73 Å and all of the Co–Mn pairs at 7.28 Å", "energy_meV_per_magnetic_atom": -315}, {"order": "Co opposed to Mn (spins opposed in all of the Co–Mn pairs at 2.81 Å, none of the Co–Co pairs at 6.73 Å and all of the Co–Mn pairs at 7.28 Å)", "energy_meV_per_magnetic_atom": -306}, {"order": "parallel spins", "energy_meV_per_magnetic_atom": 0}]}, "structure": {"cell": {"a": 5.62, "b": 14.596, "c": 12.022, "beta": 95.84}, "sites": [["Cs", "8f", 0.2188, 0.1413, 0.1082], ["Co", "4e", 0, 0.8959, 0.25], ["Mn", "4e", 0, 0.3949, 0.25], ["Se", "8f", 0.2167, 0.1957, 0.6367], ["Se", "8f", 0.2327, 0.4886, 0.1404]], "relaxed_in": "r²SCAN+rVV10", "starting_structure": "a calculated one from the Alexandria database"}, "ground_state": {"method": "r²SCAN+rVV10", "program": "dft", "energy_above_hull_meV_per_atom": 17}, "notes_on_the_results": {"notes": ["By their coarse meshes of k-points, the list's energies can be several meV off.", "The crystal's relaxation began in space group Fddd with 16 atoms in the primitive cell, and didn't keep that symmetry.", "Spins are opposed in all of the Co–Mn pairs at 2.81 Å. The spins form (110) layers 1.1 to 1.5 Å apart, two up and two down.", "This is the lowest state found from 31 collinear starts. The list's distances and energies, per Co or Mn atom, are from rougher runs with fewer k-points, on one structure close to the final one. With the two compared states relaxed and with the full k-points, this state lies 247 meV per Co or Mn atom below parallel spins. The list leaves out further states."]}}